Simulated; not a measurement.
{"material": "amorphous Si₆₆Al₃₄ oxynitride with 35% N", "nominal_atomic_percent": {"Al": 13.29, "N": 21.31, "O": 39.58, "Si": 25.81}, "how_its_cells_were_made": "The learned potential PET-MAD-S 1.6 cooled 6 melts of about 100 atoms (starting temperature 4000 to 4300 K) at 88 to 95 K/ps, with its pressure corrected to DFT's, to 45% of their starting temperature, and then to 300 K in a few ps. VASP, in r²SCAN+rVV10 without spin, then relaxed each glass's atoms and volume at 0 K. Springs kept the hot anions from pairing. So fast a quench leaves more disorder than a real glass has, and the composition may really crystallise or unmix.", "cells": 6, "density": {"method": "The volume that VASP's r²SCAN+rVV10 gave after the learned potential's quench.", "known_error": "It was 4% from the measured density (root mean square) in 45 oxide glasses and dense films.", "g_per_cm3": 2.8}, "thermal_conductivity": {"method": "Calculated by the harmonic theory of Allen and Feldman, in r²SCAN+rVV10 without spin, by our plane-wave PAW DFT code. That relaxed each cell's atoms again at its volume, to 0.003 eV/Å, and found its force constants by perturbation theory, at 500 eV and Γ. They were interpolated to 4×4×4 wavevectors, with the long-ranged forces of the Born charges. A mode's diffusivity sums its couplings to the others by the heat flux, and we gave that sum's delta function a Gaussian's standard deviation of 1.6 to 1.7 meV, which is four spacings of the lower half of the modes. The modes have Bose–Einstein statistics, and the structure is frozen at every temperature. Anharmonicity, the long free paths of sound waves, any electrons' heat and a film's interfaces are left out.", "known_error": "It usually reads low, and it failed its check on films. For about 55 bulk oxide glasses at room temperature, it gave a median 0.8 of the measured value, and 0.65 to 1.1 for eight in ten. About a quarter of those were measured as diffusivities, which we multiplied by our own heat capacities. For 19 oxide and nitride films the median was 0.8 too, but that range was 0.5 to 1.6, and it predicted the changes between one laboratory's films no better than assuming none. In–Zn and In–Ga–Zn oxides read 0.45 to 0.75, and no oxide of Hf or Zr could be checked. Other temperatures are nearly unchecked, and the cold values can be much lower still, as Si₃N₄'s was at 100 K.", "numerical_tests": "In tests on three to fourteen oxide cells each, other k-points, a higher cutoff or HSE06 moved the value at 300 K by under 2%. Twice the atoms moved Al₂O₃'s by 2%, and SiO₂'s by −1 ± 8%. VASP's force constants, with our own sum, agreed within 3% in two cells.", "cautions": ["Some of these results are doubtful; see the notes after them."], "at_300_k_w_per_m_k": 1.15, "its_standard_error_over_the_cells": 0.02, "by_cell_at_300_k_w_per_m_k": {"1": 1.11, "2": 1.13, "3": 1.09, "4": 1.23, "5": 1.21, "6": 1.15}, "thermal_diffusivity_at_300_k_mm2_per_s": 0.561, "by_temperature_w_per_m_k": {"100 K": 0.471, "150 K": 0.723, "200 K": 0.91, "250 K": 1.05, "300 K": 1.15, "400 K": 1.3, "500 K": 1.38, "600 K": 1.44}, "notes_on_the_results": {"cautions": ["In cells 2 and 4, halving or doubling the Gaussian changes the value at 100 K by 10 to 11%."]}}, "minimum_thermal_conductivity": {"method": "Cahill and Pohl's formula, for comparison, with the speeds of sound from Voigt's averages of VASP's r²SCAN+rVV10 elastic constants. For those a learned potential proposed how the ions follow a strain.", "known_error": "For about 75 oxides and nitrides, the value at 300 K was a median 1.0 times the measured one, and 0.7 to 1.6 for eight in ten. Such cells' Young's moduli average about a fifth under the measured ones, so the speeds are probably a tenth low.", "longitudinal_and_transverse_speeds_km_per_s": [8.03, 4.57], "at_300_k_w_per_m_k": 1.4, "at_high_temperature_w_per_m_k": 1.8}, "thermodynamics": {"method": "Our harmonic sums over the same r²SCAN+rVV10 modes of our DFT code, at constant volume.", "known_error": "They weren't checked against measurements. They leave out anharmonicity, expansion, the glass transition and the configurational entropy.", "heat_capacity_j_per_g_k": {"100 K": 0.214, "150 K": 0.373, "200 K": 0.514, "250 K": 0.634, "300 K": 0.734, "400 K": 0.882, "500 K": 0.979, "600 K": 1.04}, "vibrational_entropy_at_300_k_j_per_k_and_mole_of_atoms": 12.3, "zero_point_energy_mev_per_atom": 103.0}, "vibrations": {"method": "Our sums over the same harmonic r²SCAN+rVV10 modes and Allen–Feldman diffusivities of our DFT code, with the cells pooled. A participation ratio is 1 where all atoms share a mode's energy equally.", "known_error": "They weren't checked against measurements. In four cells of various glasses, VASP's wavenumbers agreed within about 5 cm⁻¹ (root mean square). So small a cell describes the lowest band poorly, and overstates a localised mode's participation ratio.", "columns": ["per cent of the modes", "their mean diffusivity in mm²/s", "per cent of the conductivity at 300 K", "their mean participation ratio at Γ", "per cent of the infrared intensity at Γ, by the Born charges of every cell"], "by_wavenumber_per_cm": {"0 to 100": [2.5, 1.36, 10.0, 0.33, 0.2], "100 to 200": [10.0, 0.801, 22.9, 0.46, 0.9], "200 to 300": [13.1, 0.656, 22.8, 0.47, 2.4], "300 to 400": [13.7, 0.563, 18.5, 0.48, 5.4], "400 to 500": [11.5, 0.455, 10.9, 0.47, 7.6], "500 to 600": [8.6, 0.382, 5.7, 0.4, 6.8], "600 to 700": [8.4, 0.325, 3.9, 0.36, 8.6], "700 to 800": [8.0, 0.239, 2.2, 0.3, 11.9], "800 to 900": [6.3, 0.195, 1.1, 0.19, 16.9], "900 to 1000": [6.5, 0.193, 0.8, 0.17, 17.0], "1000 to 1100": [6.7, 0.23, 0.8, 0.16, 14.2], "1100 to 1200": [3.8, 0.25, 0.4, 0.12, 6.1], "1200 to 1300": [1.0, 0.143, 0.0, 0.03, 2.0]}}, "dielectric_response": {"method": "Perturbation theory in r²SCAN+rVV10 by our DFT code, on a shifted 2×2×2 mesh, with the ions' part from the harmonic modes at Γ. One soft mode can dominate that part in a cell, so these are medians over every cell.", "known_error": "These weren't themselves checked against measurements. In 356 oxide cells both constants were a median 2% above those of a method in VASP, whose static constant erred by about 25% against measured oxides. That one was 1.6 to 1.8 times too high for five of nine films with much La or Zr, and only 0.4 to 0.6 of the four highest measured constants, those of Nb₂O₅, SrTa₂O₆, LaLuO₃ and a bismuth borate.", "electronic_dielectric_constant": 2.99, "static_dielectric_constant": 7.02, "mean_born_charges_e": {"Al": 2.76, "N": -2.16, "O": -1.85, "Si": 3.18}}, "run_times": ["r²SCAN+rVV10 relaxation, perturbation theory with a field and Allen–Feldman sums in our DFT code, 6 runs (97 to 102 atoms): 340 to 410 s each on 16 vCPUs (AMD EPYC)."]}